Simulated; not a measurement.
{"formula": "LaCo2GeB", "space_group": "I4mm", "property": "Bader charges", "method": {"name": "r²SCAN, with Bader's analysis of the density", "program": "our DFT code", "known_error": "In our tests on over 100 crystals, our DFT code's and VASP's mean charges of an element differed by 0.01 e in the median, and by about 0.3 e at most, in perchlorates, where our DFT code's match a calculation with all the electrons."}, "notes": ["A Bader charge is not an oxidation state: in a salt it's usually smaller, and in an alloy it also counts how the atoms share the space.", "Our own script averages the atoms' charges, and gives any maximum of the density on a bond between two like atoms of a non-metal or metalloid to those atoms.", "Electrons between the atoms, as in an electride, count as an atom's unless the density has a maximum there.", "The remaining notes are on the crystal's structure and ground state.", "r²SCAN puts the magnetic metals Cr, Fe and Co too low in energy beside many of their compounds, so one that has been made can seem unstable, most of all where that element is among its competing phases."], "structure": {"cell": {"a": 3.725, "c": 11.007}, "sites": [["La", "2a", 0, 0, 0], ["Co", "4b", 0, 0.5, 0.2227], ["Ge", "2a", 0, 0, 0.3459], ["B", "2a", 0, 0, 0.6584]], "relaxed_in": "r²SCAN", "starting_structure": "a calculated one from the Open Quantum Materials Database"}, "values": {"mean_charges_e": {"La": 1.48, "Co": -0.19, "Ge": -0.54, "B": -0.56}, "mean_basin_volumes_Å3": {"La": 21.1, "Co": 12.4, "Ge": 19.0, "B": 11.4}}, "ground_state": {"method": "r²SCAN", "program": "our DFT code", "energy_above_hull_meV_per_atom": 81, "magnetic_order": "none"}, "run_times": {"this_property": ["Our DFT code, r²SCAN single point with Bader charges (5 atoms, 1,125 k-points): 19 s on 4 vCPUs (AMD EPYC)."]}}